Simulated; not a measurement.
{"formula": "SrZr(PO4)2", "space_group": "P-1", "property": "effective masses", "method": {"name": "r²SCAN without spin–orbit coupling or phonons, as the bare bands' conductivity masses, averaged over each edge's carriers at 300 K", "program": "The DFT code and BoltzTraP2 26.3.1"}, "notes": ["A carrier's mass is the harmonic mean over directions.", "The distance to the next band is the least at one k-point, among the states within 0.1 eV of the edge.", "Coordinates of k are in the reciprocal axes of the conventional cell.", "The remaining notes are on the crystal's structure and ground state.", "The gap in r²SCAN is typically 20 to 30% too narrow, by our tests."], "caution": "Some of these results are doubtful; see the notes after them.", "values": {"electron_mass_mₑ": 7.1, "electron_masses_by_direction_mₑ": {"at 2° from the normal to the bc plane": 2.8, "at 5° from b": 23, "at 6° from the normal to the ab plane": 46}, "electron_density_of_states_mass_mₑ": 7.8, "effective_density_of_conduction_states_at_300_K_per_cm3": 5.5e+20, "conduction_bottom_at": "zone-boundary point k = (0, 0, 0.5)", "distance_to_the_next_conduction_band_eV": 0.05, "hole_mass_mₑ": 5.4, "hole_masses_by_direction_mₑ": {"at 16° from a": 3.6, "at 19° from the normal to the ab plane": 4.4, "at 20° from the normal to the ac plane": 19}, "hole_density_of_states_mass_mₑ": 5.2, "effective_density_of_valence_states_at_300_K_per_cm3": 2.9e+20, "valence_top_at": "zone-boundary point k = (0, 0.5, 0)", "distance_to_the_next_valence_band_eV": 0.03}, "structure": {"cell": {"a": 5.142, "b": 7.754, "c": 7.908, "alpha": 92.61, "beta": 95.96, "gamma": 90.33}, "sites": [["Sr", "2i", 0.1982, 0.0239, 0.2702], ["Zr", "2i", 0.1611, 0.5267, 0.2225], ["P", "2i", 0.285, 0.2493, 0.8719], ["P", "2i", 0.2997, 0.7099, 0.6251], ["O", "2i", 0.0622, 0.686, 0.7286], ["O", "2i", 0.0882, 0.2575, 0.7089], ["O", "2i", 0.1922, 0.4175, 0.9663], ["O", "2i", 0.2389, 0.0872, 0.9607], ["O", "2i", 0.2695, 0.5802, 0.4733], ["O", "2i", 0.31, 0.8971, 0.5776], ["O", "2i", 0.4297, 0.7266, 0.168], ["O", "2i", 0.4513, 0.3333, 0.2596]], "relaxed_in": "r²SCAN", "starting_structure": "a calculated one from the Materials Project"}, "ground_state": {"method": "r²SCAN", "program": "dft", "energy_above_hull_meV_per_atom": 5, "magnetic_order": "none"}, "notes_on_the_results": {"on_the_method": {"known_error": "We have no test on bands as narrow as its electrons' and holes', whose masses depend strongly on the functional, and whose real carriers often hop as small polarons."}}, "run_times": {"this_property": ["r²SCAN single point with band energies, 4 runs (24 atoms, 36 k-points): from 15 s (bands at 98 k-points) to 36 s (bands at 320 k-points) on 16 vCPUs (AMD EPYC), summing to 1.8 min.", "BoltzTraP2, band interpolation and Boltzmann transport (24 atoms, 11 bands, 354 irreducible k-points): 5 s on 4 vCPUs (AMD EPYC).", "Together these used 30 vCPU-minutes."]}}